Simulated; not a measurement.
{"formula": "Nb4AuIn", "space_group": "Cmmm", "property": "optical response and colour of a metal", "method": {"name": "r²SCAN", "program": "dft", "known_error": "In our tests on 21 metals, its reflectance near 633 nm missed the measured one by 4 percentage points in the median, but by 19 to 28 in copper, TiN and AuAl₂, and in an earlier test by 38 in VN."}, "notes": ["The spectrum is that of independent particles, without local fields or spin–orbit coupling. The free electrons' damping isn't calculated, but taken as 0.1 eV. The transitions between bands are smeared by 0.1 eV, and their lifetimes, which would smooth peaks and dips, are left out.", "A reflectance is a flat surface's at normal incidence, and the colour is that of its mirror reflection in daylight. They and ε are means over polarisations. The film is free-standing and has that mean ε, and the sunlight is AM1.5G. The sphere is far smaller than the wavelength, and a value for a range is a mean over photon energy.", "The lowest plasmon is taken as the first energy at which ε₁ rises through zero with an ε₂ under 2, or under 5 if that zero is sharp. The strongest peak of energy loss can lie far higher. Over 8 eV ε₁ often grazes zero, so the plasmon can be many eV wide, and another zero could have counted. Its energy hasn't been tested against measurement."], "structure": {"cell": {"a": 3.527, "b": 14.024, "c": 4.454}, "sites": [["Nb", "4i", 0, 0.3316, 0], ["Nb", "4j", 0, 0.1701, 0.5], ["Au", "2a", 0, 0, 0], ["In", "2c", 0.5, 0, 0.5]], "relaxed_in": "r²SCAN", "starting_structure": "a calculated one from the Alexandria database"}, "values": {"unscreened_plasma_energy_of_free_electrons_eV": 5.09, "least_unscreened_plasma_energy_over_polarisations_eV": 3.9, "polarisation_of_plasmon_and_onset": "along a", "lowest_plasmon_eV": 14.46, "interband_onset_eV": null, "reflectance_percent": {"450 nm": 52, "550 nm": 53, "633 nm": 57, "650 nm": 59}, "permittivity_at_633_nm": {"ε1": -2.8, "ε2": 23}, "interband_ε2": {"0.5 eV": 53, "0.75 eV": 59, "1 eV": 38, "1.25 eV": 28, "1.5 eV": 30, "2 eV": 22, "3 eV": 20, "5 eV": 12}, "plasmonic_quality_−ε1/ε2_at_633_nm": 0.12, "colour_CIELAB": {"L*": 78, "a*": 2, "b*": 2, "C*": 3}, "sunlight_absorbed_by_an_opaque_piece_percent": 39, "daylight_through_a_10_nm_film_percent": 22, "width_of_hyperbolic_range_eV": 0.0, "absorption_of_a_small_sphere_in_water_um2_per_um3": {"400 to 700 nm": 12, "700 to 1350 nm": 4.2}, "mean_interband_ε2_from_800_to_2500_nm": 41}, "ground_state": {"method": "r²SCAN", "program": "dft", "energy_above_hull_meV_per_atom": 0, "magnetic_order": "none"}, "notes_on_the_results": {"notes": ["The free electrons' plasma energy is 5.09 eV (5.8 along a, 3.9 along b and 5.4 along c). The plasmon is given for light polarised along a, where the crystal conducts best. That polarisation's ε₁ first rises through zero at 2.03 eV, but with an ε₂ of 18 that is too damped to count as a plasmon. The lowest zero that is sharp, or has little loss, is the plasmon at 14.46 eV.", "For light polarised along a, the ε₂ of the transitions between bands is already over 1 at 0.3 eV, the lowest energy that is looked at, so no onset is given. A clear window, in which it stays under 1 just above the plasmon, is looked for only where the plasmon lies under 5 eV.", "At 633 nm, depending on the polarisation, it reflects 54% along a, 63% along b and 56% along c, a contrast of 9 points.", "The absorption of a small sphere of it in water has no strong, clear peak between 0.5 and 5 eV, but rises to 43 μm² per μm³ by 5 eV. The sphere's plasmon needs ε₁ near −3.5 and a small ε₂.", "From 0.74 eV to 1.80 eV, ε₁ is negative for one polarisation and positive for another, and that is the widest of several such stretches. But to count as hyperbolic it has to be larger in size than ε₂ in both, and no such range is 0.05 eV wide. Within that stretch it comes nearest at 1.12 eV, where ε is −26 + 27i along a, 17 + 30i along b and −28 + 37i along c."]}, "run_times": {"this_property": ["r²SCAN single point with independent-particle optics (6 atoms, 540 k-points, 53 empty bands): 21 min on 4 vCPUs (AMD EPYC)."]}}